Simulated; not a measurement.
{"formula": "Hf5Si4", "space_group": "P6_3/mcm", "property": "optical response and colour of a metal", "method": {"name": "r²SCAN", "program": "dft", "known_error": "In our tests on 21 metals, its reflectance near 633 nm missed the measured one by 4 percentage points in the median, but by 19 to 28 in copper, TiN and AuAl₂, and in an earlier test by 38 in VN."}, "notes": ["The spectrum is that of independent particles, without local fields or spin–orbit coupling. The free electrons' damping isn't calculated, but taken as 0.1 eV. The transitions between bands are smeared by 0.1 eV, and their lifetimes, which would smooth peaks and dips, are left out.", "A reflectance is a flat surface's at normal incidence, and the colour is that of its mirror reflection in daylight. They and ε are means over polarisations. The film is free-standing and has that mean ε, and the sunlight is AM1.5G. The sphere is far smaller than the wavelength, and a value for a range is a mean over photon energy.", "The lowest plasmon is taken as the first energy at which ε₁ rises through zero with an ε₂ under 2, or under 5 if that zero is sharp. The strongest peak of energy loss can lie far higher. Over 8 eV ε₁ often grazes zero, so the plasmon can be many eV wide, and another zero could have counted. Its energy hasn't been tested against measurement."], "caution": "The crystal's structure or ground state is in some doubt; see the notes after the results.", "structure": {"cell": {"a": 8.114, "c": 5.555}, "sites": [["Hf", "4d", "1/3", "2/3", 0], ["Hf", "6g", 0.271, 0, 0.25], ["Si", "2b", 0, 0, 0], ["Si", "6g", 0.606, 0, 0.25]], "relaxed_in": "r²SCAN", "starting_structure": "a calculated one from the Open Quantum Materials Database"}, "values": {"unscreened_plasma_energy_of_free_electrons_eV": 3.38, "least_unscreened_plasma_energy_over_polarisations_eV": 2.56, "polarisation_of_plasmon_and_onset": "along c", "lowest_plasmon_eV": 18.74, "interband_onset_eV": null, "reflectance_percent": {"450 nm": 48, "550 nm": 51, "633 nm": 52, "650 nm": 53}, "permittivity_at_633_nm": {"ε1": 5.4, "ε2": 22}, "interband_ε2": {"0.5 eV": 47, "0.75 eV": 31, "1 eV": 26, "1.25 eV": 23, "1.5 eV": 22, "2 eV": 22, "3 eV": 15, "5 eV": 12}, "colour_CIELAB": {"L*": 77, "a*": 0, "b*": 2, "C*": 2}, "sunlight_absorbed_by_an_opaque_piece_percent": 46, "daylight_through_a_10_nm_film_percent": 22, "width_of_hyperbolic_range_eV": 0.0, "absorption_of_a_small_sphere_in_water_um2_per_um3": {"400 to 700 nm": 13, "700 to 1350 nm": 5.1}, "mean_interband_ε2_from_800_to_2500_nm": 28}, "ground_state": {"method": "r²SCAN", "program": "dft", "energy_above_hull_meV_per_atom": 91, "magnetic_order": "none"}, "notes_on_the_results": {"notes": ["The free electrons' plasma energy is 3.38 eV (2.6 across c and 4.6 along c). The plasmon is given for light polarised along c, where the crystal conducts best. That polarisation's ε₁ first rises through zero at 1.55 eV, but with an ε₂ of 21 that is too damped to count as a plasmon. The lowest zero that is sharp, or has little loss, is the plasmon at 18.74 eV.", "For light polarised along c, the ε₂ of the transitions between bands is already over 1 at 0.3 eV, the lowest energy that is looked at, so no onset is given. A clear window, in which it stays under 1 just above the plasmon, is looked for only where the plasmon lies under 5 eV.", "At 633 nm, depending on the polarisation, it reflects 52% across c and 54% along c, a contrast of 2 points.", "The absorption of a small sphere of it in water has no strong, clear peak between 0.5 and 5 eV, but rises to 40 μm² per μm³ by 5 eV. The sphere's plasmon needs ε₁ near −3.5 and a small ε₂.", "From 0.63 eV to 1.54 eV, ε₁ is negative for one polarisation and positive for another, and that is the widest of several such stretches. But to count as hyperbolic it has to be larger in size than ε₂ in both, and no such range is 0.05 eV wide. Within that stretch it comes nearest at 0.98 eV, where ε is 7.4 + 26i across c and −9.0 + 30i along c.", "The remaining notes are on the crystal's structure and ground state.", "Another structure of this formula, one from the Materials Project in space group P4_12_12, lies 85 meV per atom below the crystal."]}, "run_times": {"this_property": ["r²SCAN single point with independent-particle optics (18 atoms, 216 k-points, 291 bands, k·p interpolation between the k-points): 6.8 min on 4 vCPUs (Intel Xeon)."]}}